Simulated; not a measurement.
{"formula": "CeCu2Zn3", "space_group": "P6/mmm", "property": "vacancy", "of": {"defect": "Zn vacancy", "charge": 0}, "method": {"name": "r²SCAN supercell, relaxed in a fixed cell", "program": "dft", "known_error": "In 25 pure metals the vacancy's energy was 0.3 eV from the measured one on average and up to 1.1 eV off; no alloy or metallic compound was checked, and of magnetic compounds only two oxides, whose O vacancies were 0.3 and 0.9 eV too high."}, "notes": ["The remaining notes are on the crystal's structure and ground state.", "r²SCAN leaves the 4f electron of trivalent Ce at the Fermi level, which can make an insulator a metal. A partly filled 4f shell has several states in r²SCAN, and a calculation can end in one that is up to 0.1 eV per atom above the lowest.", "r²SCAN can give a metal moments that are too large, or that the real one lacks, and can choose the wrong order."], "caution": "Some of these results are doubtful; see the notes after them.", "structure": {"cell": {"a": 5.199, "c": 4.198}, "sites": [["Ce", "1a", 0, 0, 0], ["Cu", "2c", "1/3", "2/3", 0], ["Zn", "3g", 0.5, 0, 0.5]], "relaxed_in": "r²SCAN", "starting_structure": "a measured one from the Crystallography Open Database"}, "values": {"formation_energy_with_its_atom_put_in_its_element_eV": null, "element_as": null, "change_of_net_moment_muB": null}, "ground_state": {"method": "r²SCAN", "program": "dft", "energy_above_hull_meV_per_atom": 0, "magnetic_order": "antiferromagnetic"}, "notes_on_the_results": {"notes": ["Those differ slightly, which adds to the error of any difference between the runs, and can by itself fail a check.", "Its energy isn't settled. Its run on the final, finer k-points didn't finish, which leaves only its energy on the relaxation's. In a supercell of 48 atoms that repeats every 9.9 Å, the calculation gave 1.53 eV for the vacancy on Zn, against hcp Zn (space group P6_3/mmc). A lone vacancy's energy in this crystal may be very different, so nothing here counts as a value. A learned potential (PET-OMat) gave DFT its first guess."]}, "run_times": {"this_property": ["The learned potential PET-OMat, relaxations of a supercell with a vacancy (47 atoms, 2 defect positions): 40 s on 16 vCPUs (AMD EPYC).", "r²SCAN relaxation in a fixed cell (47 atoms, 3×3×3 k-mesh, spin-polarised, 4 steps): 10 min on 16 vCPUs (AMD EPYC).", "r²SCAN relaxation in a fixed cell, 2 runs (3×3×3 k-mesh, spin-polarised, 4 steps): 3.7 min (48 atoms) and 7.6 min (47 atoms) on 16 vCPUs (Intel Xeon).", "r²SCAN single point, 2 runs (spin-polarised): 3.3 min (12 atoms, 864 k-points) and 2.5 h (47 atoms, 6×6×6 k-mesh) on 16 vCPUs (Intel Xeon).", "r²SCAN single point (12 atoms, 108 k-points, spin-polarised): 93 s on 4 vCPUs (Intel Xeon).", "r²SCAN single point (47 atoms, 3×3×3 k-mesh, spin-polarised): 11 min on 32 vCPUs (AMD EPYC).", "r²SCAN single point (47 atoms, 3×3×3 k-mesh, spin-polarised): 3.0 min on 16 vCPUs (Intel Xeon).", "r²SCAN single point, with its SCF unconverged, 2 runs (47 atoms, 6×6×6 k-mesh, spin-polarised): 2.2 to 3.6 h each on 32 vCPUs (Intel Xeon).", "r²SCAN single point, out of memory (47 atoms, 6×6×6 k-mesh, spin-polarised): 4 s on 32 vCPUs (Intel Xeon).", "Together these used 240 vCPU-hours.", "Its runs, timed or not, include those on the perfect crystal, but not any shared ones behind its element's energy."]}}